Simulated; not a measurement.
{"formula": "CuAl3As2Se2", "space_group": "P-4m2", "property": "self-trapping of a carrier as a small polaron", "of": {"carrier": "hole"}, "method": {"name": "r²SCAN supercell at one k-point, searched from several distortions in PBEsol, with the carrier's self-interaction avoided by taking its energy from an orbital of the distorted, neutral cell and its forces from a run with a twentieth of it", "program": "VASP 6.6.1, with our DFT code for the permittivities", "known_error": "In 34 cases in oxides and halides, of which only three were free holes, it agreed with measurement on whether a carrier traps itself."}, "notes": ["A starting distortion around a single atom was calculated for Cu, Se and As, and for no other element.", "Only a few of the crystal's bonds and sites were distorted, so a trap elsewhere isn't ruled out.", "The remaining notes are on the crystal's structure and ground state.", "r²SCAN puts Cu's and Ag's filled d levels too high, so such a compound's gap is typically 0.6 to 1.1 eV too narrow, and can close."], "values": {"trapping_energy_eV": 0.0}, "structure": {"cell": {"a": 3.972, "c": 11.271}, "sites": [["Cu", "1a", 0, 0, 0], ["Al", "1d", 0, 0, 0.5], ["Al", "2f", 0.5, 0.5, 0.2469], ["As", "2g", 0, 0.5, 0.3728], ["Se", "2g", 0, 0.5, 0.8779]], "relaxed_in": "r²SCAN", "starting_structure": "a calculated one, made by putting other elements into a structure from the Materials Project or the Crystallography Open Database and relaxing it with the learned potential PET-OMat"}, "ground_state": {"method": "r²SCAN", "program": "our DFT code", "energy_above_hull_meV_per_atom": 10, "magnetic_order": "none"}, "notes_on_the_results": {"notes": ["The supercell has 64 atoms, and its images lie 11.2 Å apart. In that cell, at one mean-value k-point, away from Γ, VASP relaxed six starting distortions with PBEsol, in which none bound the hole, and then the likeliest of them with r²SCAN. In r²SCAN, at that k-point, the undistorted cell's highest filled orbital is 66% on Cu, 27% on Se and 6% on As, counting only what lies within spheres about the atoms.", "No self-trapped hole was found. From the likeliest starting structure it spread too far to count as localised in both functionals, even when the forces that it exerts on the atoms were artificially increased. So the trapping energy is given as 0. A large polaron, wider than the cell, isn't ruled out."]}, "run_times": {"this_property": ["Our DFT code, r²SCAN single point (8 atoms, 50 k-points): 8 s on 4 vCPUs (AMD EPYC).", "Our DFT code, r²SCAN DFPT Γ-point phonons, permittivity and Born charges with their ground state (8 atoms, 128 k-points, further k-points of its own for the field's response): 41 s on 16 vCPUs (AMD EPYC).", "pydefect, finite-size charge corrections: 3 s on 4 vCPUs (AMD EPYC)."]}}